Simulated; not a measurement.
{"formula": "BaMo2O5(SeO3)2", "space_group": "Cmc2_1", "property": "Seebeck coefficient against doping and temperature", "of": {"carriers": "holes"}, "method": {"name": "Boltzmann equation at a constant relaxation time, on r²SCAN's bands with spin–orbit coupling", "program": "The DFT code and BoltzTraP2 26.3.1", "known_error": "In our only tests with gaps over 1 eV in r²SCAN, on three oxides and TiCoSb, whose gaps reach 2.2 eV, it fell short of all 14 measured coefficients, typically by a third."}, "notes": ["BoltzTraP2 interpolated the bands from 35 k-points that symmetry leaves distinct, and misses further points near the edges by about 2 meV.", "Each mass is that of one parabolic band with as many holes and the same conductivity or Seebeck coefficient.", "The values without an axis are for grains of all orientations side by side.", "While one sign of carrier conducts, the coefficient depends on how the relaxation time changes with energy, and not on its length. The second set of values has scattering in proportion to the density of states, which in doped crystals missed measurements by more, nearly always falling short, and sometimes had the wrong sign.", "Doping only moves the Fermi level in the static crystal's bands, which is crude at 10²¹ per cm³. Phonon drag and polarons are left out, and whether the crystal can be so doped or so heated isn't calculated.", "The remaining notes are on the crystal's structure and ground state.", "The gap in r²SCAN is typically 20 to 30% too narrow, by our tests."], "caution": "Some of these results are doubtful; see the notes after them.", "values": {"net_doping_per_cm3": [1e+18, 1e+19, 1e+20, 1e+21], "seebeck_coefficient_microvolt_per_K": {"300 K": [705, 506, 310, 130], "600 K": [778, 580, 382, 186], "900 K": [812, 614, 416, 218]}, "seebeck_coefficient_with_scattering_by_density_of_states_microvolt_per_K": {"300 K": [641, 443, 248, 72], "600 K": [732, 533, 336, 144], "900 K": [779, 580, 382, 186]}, "seebeck_coefficient_by_axis_microvolt_per_K": {"a": {"300 K": [688, 490, 295, 142], "600 K": [811, 613, 416, 229], "900 K": [850, 652, 454, 257]}, "b": {"300 K": [677, 479, 282, 93], "600 K": [765, 567, 369, 179], "900 K": [815, 617, 419, 225]}, "c": {"300 K": [719, 521, 325, 141], "600 K": [777, 579, 380, 181], "900 K": [804, 605, 406, 206]}}, "conductivity_over_relaxation_time_1e18_per_ohm_m_s": {"300 K": [0.004, 0.04, 0.39, 3.2], "600 K": [0.0024, 0.024, 0.23, 2.1], "900 K": [0.0016, 0.016, 0.16, 1.4]}, "conductivity_over_relaxation_time_by_axis_1e18_per_ohm_m_s": {"a": {"300 K": [0.0013, 0.013, 0.12, 0.86], "600 K": [0.00082, 0.0082, 0.081, 0.75], "900 K": [0.00066, 0.0066, 0.066, 0.63]}, "b": {"300 K": [0.0033, 0.032, 0.31, 2.1], "600 K": [0.0016, 0.016, 0.15, 1.3], "900 K": [0.001, 0.01, 0.1, 0.93]}, "c": {"300 K": [0.0075, 0.075, 0.74, 6.5], "600 K": [0.0047, 0.047, 0.46, 4.1], "900 K": [0.0031, 0.031, 0.31, 2.8]}}, "fermi_level_below_the_valence_band_top_eV": {"300 K": [-0.15, -0.09, -0.03, 0.04], "600 K": [-0.37, -0.25, -0.13, -0.01], "900 K": [-0.61, -0.43, -0.25, -0.07]}, "conductivity_mass_in_electron_masses": {"300 K": [7.0, 7.0, 7.2, 8.9], "600 K": [12, 12, 12, 14], "900 K": [18, 18, 18, 20]}, "seebeck_mass_in_electron_masses": {"300 K": [5.1, 5.1, 5.1, 5.0], "600 K": [4.5, 4.5, 4.5, 4.3], "900 K": [3.9, 3.9, 3.9, 3.7]}, "highest_power_factor_over_relaxation_time_1e10_W_per_m_K2_s": {"300 K": 5.8, "600 K": 7.1, "900 K": 6.8}, "doping_at_that_power_factor_per_cm3": {"300 K": 6e+20, "600 K": 9e+20, "900 K": 1e+21}, "seebeck_coefficient_at_that_power_factor_microvolt_per_K": {"300 K": 171, "600 K": 193, "900 K": 218}, "gap_of_these_bands_eV": 2.8}, "structure": {"cell": {"a": 15.847, "b": 7.99, "c": 7.847}, "sites": [["Ba", "4a", 0, 0.2281, 0], ["Mo", "8b", 0.1082, 0.2661, 0.4886], ["Se", "8b", 0.2087, 0.0849, 0.1384], ["O", "4a", 0, 0.184, 0.4106], ["O", "8b", 0.0897, 0.2422, 0.7026], ["O", "8b", 0.0915, 0.4757, 0.4582], ["O", "8b", 0.1409, 0.2263, 0.2258], ["O", "8b", 0.1424, 0.0066, 0.9886], ["O", "8b", 0.2354, 0.2784, 0.5095]], "relaxed_in": "r²SCAN", "starting_structure": "a calculated one from the Materials Project"}, "ground_state": {"method": "r²SCAN", "program": "dft", "energy_above_hull_meV_per_atom": 0, "magnetic_order": "none"}, "notes_on_the_results": {"notes": ["The holes are so heavy that they may hop rather than move in bands, which the calculation assumes.", "The bands have a gap of 2.80 eV, against a gap of 2.80 eV without spin–orbit coupling.", "Within 0.3 eV of their top, the valence bands have maxima at Γ (one valley), at the zone-boundary point k = (1, 0, 0) (one valley, 0.07 eV lower), at the zone-boundary point k = (1, 0, 0) (one valley, 0.10 eV lower), at the zone-boundary point k = (1, 0, 0) (one valley, 0.19 eV lower) and further off at other points. Here k is in the reciprocal axes of the conventional cell. Valleys with a barrier of under 15 meV between them count as one.", "The highest power factor is sought among the dopings of 10¹⁷ to 10²¹ per cm³ that give the coefficient the carriers' own sign, and leave the Fermi level within 0.5 eV of the gap. At 900 K it is still rising at one of those limits."]}, "run_times": {"this_property": ["r²SCAN+SOC single point with band energies, 2 runs (32 atoms, 16 k-points): 63 s (bands at 24 k-points) and 87 s (bands at 47 k-points) on 16 vCPUs.", "BoltzTraP2, band interpolation and Boltzmann transport (32 atoms, 56 bands, 35 irreducible k-points): 7 s on 4 vCPUs (Intel Xeon).", "BoltzTraP2, band interpolation and search for valleys (32 atoms, 56 bands, 35 irreducible k-points): 2 s on 4 vCPUs (Intel Xeon).", "Together these used 41 vCPU-minutes."]}}